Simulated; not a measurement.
{"formula": "C14H24Cu2O18", "space_group": "P-1", "property": "relaxed structure and formation energy", "method": {"name": "r²SCAN+rVV10", "program": "dft", "known_error": "On molecular and organic crystals with hydrogen in our tests, none with a Hubbard U, it put 14 formation energies 0.1 eV per atom below their measured enthalpies, and made volumes 5% too small, on average. Its competing phases and elements may have used one too. Put on one zero, their energies agreed within 0.13 meV per atom in nine of ten, but about one magnetic run in fifty ended in another state."}, "notes": ["The hull is built from a list of measured and predicted phases of these elements, in the same method. Most of those were relaxed by a learned potential and then loosely by DFT, which in a few left the potential's cell as it was.", "The formula unit of a net moment is CuH₁₂C₇O₉.", "In our tests the cohesive energies of 22 transition metals missed by 0.4 eV per atom on average, and a compound carries its elements' errors in proportion.", "The formation energy leaves out zero-point energy, which matters with so much hydrogen.", "An organic compound can lie far above the hull and still keep, since its bonds change only over high barriers.", "The groups are judged by their atoms' distances, and leave out bonds to metals.", "A label such as H1 counts that element's sites, in the structure's order.", "The formation energy is relative to fcc Cu, H₂ molecules, graphite and O₂ molecules.", "Our list of phases has no other structure of this formula, so none was compared.", "r²SCAN binds monovalent Cu in oxides too weakly against divalent Cu and the metal, by about 0.1 eV for each Cu atom in our test against measurement. So it makes Cu₂O unstable against CuO and Cu, though the real one is stable.", "Without a U, the gap in r²SCAN+rVV10 of a compound with moments on an open d shell can be several times too narrow.", "r²SCAN+rVV10 can choose the wrong magnetic order, or give one to a crystal that really has none."], "caution": "Some of these results are doubtful; see the notes after them.", "values": {"formation_energy_eV_per_atom": -0.771, "energy_above_hull_meV_per_atom": 106, "cohesive_energy_eV_per_atom": 4.63, "band_gap_eV": 1.83, "gap_is_direct": false, "least_direct_gap_eV": 1.86, "density_g_per_cm3": 1.97, "volume_Å3_per_atom": 8.84, "magnetic_order": "ferromagnetic", "kind_of_order_is_decided_in_this_method": false, "net_moment_μB_per_formula_unit": 1.0, "covalent_groups_of_non_metals_per_formula_unit": {"H2O": 10, "C14H4O8": 1}, "dimensions_of_bonding": 1, "is_polar": false, "nearest_neighbours_Å": {"H–O": 0.97, "H–C": 1.08, "C–O": 1.25, "C–C": 1.38, "Cu–O": 1.94}, "neighbours": {"Cu": "6 O (4 at 1.94 to 1.97 and 2 at 2.45 to 2.56 Å)", "H1, H6, H7, H8, H10 and H12": "1 O at 0.97 to 0.98 Å, facing 1 O at 1.76 to 1.95 Å (O–H···O 156 to 171°)", "H2, H3, H5 and H11": "1 O at 0.99 to 1.00 Å, facing 1 O at 1.65 to 1.72 Å (O–H···O 173 to 174°)", "H4 and H9": "1 C at 1.08 Å", "C1, C3 and C4": "3 C at 1.38 to 1.50 Å", "C2 and C7": "2 O at 1.25 to 1.28 Å (122 to 124° apart) and 1 C at 1.48 to 1.50 Å", "C5 and C6": "1 H at 1.08 Å and 2 C at 1.38 to 1.40 Å (C–C–C 120 to 121°)", "O1": "1 C at 1.28 Å and 2 Cu at 1.97 and 2.45 Å", "O2, O4 and O7": "2 H at 0.98 to 1.00 Å (105 to 109° apart) and 1 Cu at 1.94 to 1.95 Å", "O3": "1 C at 1.25 Å and 1 Cu at 2.56 Å (C–O–Cu 77°)", "O5 and O6": "2 H at 0.97 to 0.99 Å (104 to 107° apart)", "O8 and O9": "1 C at 1.26 to 1.27 Å"}, "shortest_distances_of_other_pairs_Å": {"Cu–C": 2.59, "Cu–Cu": 3.53}, "lowest_mixture_of_other_formulas": [{"formula": "H2O", "space_group": "R-3", "share_of_atoms": 0.621, "formation_energy_eV_per_atom": -1.067, "structure_is_from": "the Materials Project"}, {"formula": "C", "share_of_atoms": 0.19}, {"formula": "CO2", "space_group": "Pa-3", "share_of_atoms": 0.155, "formation_energy_eV_per_atom": -1.384, "structure_is_from": "the Materials Project"}, {"formula": "Cu", "share_of_atoms": 0.035}], "energy_above_that_mixture_meV_per_atom": 106}, "structure": {"cell": {"a": 6.442, "b": 9.152, "c": 10.871, "alpha": 62.64, "beta": 73.36, "gamma": 65.07}, "sites": [["Cu", "2i", 0.0615, 0.2716, 0.0782], ["H", "2i", 0.0855, 0.9616, 0.7306], ["H", "2i", 0.176, 0.9625, 0.2168], ["H", "2i", 0.2402, 0.1186, 0.7502], ["H", "2i", 0.2705, 0.6254, 0.6642], ["H", "2i", 0.3097, 0.6301, 0.012], ["H", "2i", 0.3516, 0.1237, 0.5979], ["H", "2i", 0.3714, 0.5759, 0.8852], ["H", "2i", 0.3861, 0.3286, 0.3398], ["H", "2i", 0.3677, 0.7483, 0.411], ["H", "2i", 0.4665, 0.112, 0.161], ["H", "2i", 0.491, 0.1887, 0.9933], ["H", "2i", 0.5223, 0.1352, 0.3672], ["C", "2i", 0.0262, 0.5377, 0.4259], ["C", "2i", 0.0834, 0.3809, 0.8101], ["C", "2i", 0.0767, 0.4889, 0.6586], ["C", "2i", 0.1817, 0.6334, 0.3695], ["C", "2i", 0.1989, 0.6021, 0.599], ["C", "2i", 0.2531, 0.6731, 0.4546], ["C", "2i", 0.3039, 0.669, 0.2246], ["O", "2i", 0.0725, 0.4538, 0.8891], ["O", "2i", 0.061, 0.0602, 0.2445], ["O", "2i", 0.1091, 0.2221, 0.8568], ["O", "2i", 0.2682, 0.669, 0.9182], ["O", "2i", 0.3264, 0.0446, 0.6952], ["O", "2i", 0.4471, 0.2157, 0.414], ["O", "2i", 0.3898, 0.2023, 0.079], ["O", "2i", 0.3671, 0.5482, 0.1804], ["O", "2i", 0.3505, 0.8079, 0.1584]], "relaxed_in": "r²SCAN+rVV10", "before_relaxation": {"source": "a measured one from the Crystallography Open Database", "space_group": "P-1", "cell": {"a": 7.337, "b": 8.093, "c": 10.967, "alpha": 68.73, "beta": 75.15, "gamma": 70.66}, "sites": [["Cu", "2i", 0.0468, 0.2663, 0.0725], ["H", "2i", 0.0594, 0.942, 0.6914], ["H", "2i", 0.1364, 0.9753, 0.2603], ["H", "2i", 0.2264, 0.1123, 0.6953], ["H", "2i", 0.2731, 0.5925, 0.6712], ["H", "2i", 0.2734, 0.6725, 0.0055], ["H", "2i", 0.311, 0.1151, 0.5431], ["H", "2i", 0.3155, 0.7235, 0.848], ["H", "2i", 0.3342, 0.2962, 0.315], ["H", "2i", 0.3686, 0.7099, 0.4428], ["H", "2i", 0.3864, 0.1121, 0.115], ["H", "2i", 0.4045, 0.2614, 0.9666], ["H", "2i", 0.4429, 0.0776, 0.3516], ["C", "2i", 0.0309, 0.5344, 0.43], ["C", "2i", 0.0596, 0.3668, 0.8033], ["C", "2i", 0.0729, 0.4789, 0.6592], ["C", "2i", 0.1947, 0.614, 0.3851], ["C", "2i", 0.2146, 0.5736, 0.6112], ["C", "2i", 0.273, 0.6424, 0.4743], ["C", "2i", 0.3098, 0.6436, 0.2447], ["O", "2i", 0.0475, 0.4439, 0.8889], ["O", "2i", 0.0542, 0.0954, 0.2572], ["O", "2i", 0.0756, 0.1988, 0.8315], ["O", "2i", 0.2246, 0.7419, 0.9242], ["O", "2i", 0.3012, 0.0472, 0.6345], ["O", "2i", 0.3324, 0.174, 0.367], ["O", "2i", 0.3356, 0.228, 0.0543], ["O", "2i", 0.3483, 0.5128, 0.1959], ["O", "2i", 0.3697, 0.7842, 0.1913]]}}, "measured": ["The calculation began from the structure of COD 7200447 (Koner and Goldberg, CrystEngComm, 2009, doi:10.1039/b815885a)."], "notes_on_the_results": {"notes": ["DFT reaches this structure both by itself and after a learned potential has taken the relaxation's first steps. No distortion of lower symmetry was looked for, except any that an order of spins or orbitals brings, so the crystal may be unstable against one.", "Another state ties with parallel spins, which are shown by convention.", "The lowest orders that were compared lie within 1 meV per magnetic atom of each other, so in this method the crystal would order only below about 10 K, if at all, unless other pairs of spins couple more strongly.", "The crystal's relaxation moved far from the starting structure.", "Its volume ends 9% smaller and its cell's b ends 13% longer than in the measured structure from which it began. The calculation leaves out thermal and zero-point expansion.", "Through its 6 O, Cu shares an edge with 1 Cu. That count leaves out C.", "The strongest bonds, judged by their lengths, form chains and separate H₂O groups, and the shortest contact between those is H–O at 1.65 Å. Between atoms other than H it is O–O at 2.64 Å.", "The magnetic order is undecided, since the lowest states are too close to rank with confidence.", "The gap depends on the order: in r²SCAN+rVV10 and on the same k-points, another state, with opposed spins and no net moment, has a gap that is 0.07 eV wider.", "The band gap is indirect, from the zone-boundary point k = (0.5, 0, 0) to the zone-boundary point k = (0, 0.5, 0.5). Both edges of the gap belong to the minority spin. The least direct gap within one spin lies at the zone-boundary point k = (0, 0.5, 0). Here k is in the reciprocal axes of the conventional cell."]}, "run_times": {"relaxation_and_ground_state": ["The learned potential PET-MAD, first guess at the structure, which DFT may not use (58 atoms): 50 s on 4 vCPUs (AMD EPYC).", "r²SCAN+rVV10 single point, 33 runs: from 9 s (58 atoms, 12 k-points, light settings) to 41 s (58 atoms, 48 k-points, spin-polarised, light settings) on 16 vCPUs, summing to 12 min.", "r²SCAN+rVV10 relaxation, 9 runs (spin-polarised): from 22 s (58 atoms, 24 k-points, 2 steps) to 2.2 min (116 atoms, 18 k-points, 16 steps) on 16 vCPUs (AMD EPYC), summing to 9.5 min.", "r²SCAN+rVV10 single point with band energies, 2 runs (58 atoms, 96 k-points, spin-polarised): 55 s (bands at 59 k-points) and 61 s (bands at 91 k-points) on 16 vCPUs (AMD EPYC).", "Together these used 6.2 vCPU-hours."]}}